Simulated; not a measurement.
{"title": "Selective deposition: binding and first reactions of Hf(NO₃)₄ [tetrakis(nitrato)hafnium] on bare Ru(0001)", "notation": "A star marks what is bound to the surface. NO₃ is nitrato.", "series": [{"series": "Selective deposition: Hf(NO₃)₄ [tetrakis(nitrato)hafnium] on each surface", "what_changes": "the surface"}, {"series": "Selective deposition: each precursor on bare Ru(0001)", "what_changes": "the precursor"}], "method": {"slab": "The slab was cut from the bulk crystal, with 4 atomic layers. The lowest 2 are held at the bulk's places. For this record DFT relaxed all but the 32 held atoms of the slab's 64 (Ru₆₄), in a periodic cell of 10.79 by 10.79 Å at 120° (1.01 nm²) that is 27.5 Å high.", "dft": "Plane-wave PAW DFT, with a cutoff of 540 eV (around which the plane waves fade out), a 3×3 mesh of k-points shifted from Γ by 0.5 and 0.5 of a step, Gaussian smearing of 0.2 eV and a dipole correction. Each gas is one molecule in a box, at the same cutoff. Structures were converged on r²SCAN+rVV10's own forces, to 0.03 eV/Å unless a doubt says otherwise, by our optimiser, in which a learned potential only chooses the next point. Each energy is then a single point with a search for lower electronic states, magnetic ones included. The values in optB88-vdW, rev-vdW-DF2 and RPBE are such single points on r²SCAN+rVV10's structures, and not those methods' own minima or saddles. RPBE has no dispersion term, so can put a state that dispersion binds, as it does a large adsorbed molecule, far too high.", "search_for_poses": "Poses of the whole molecule were proposed by the learned potential PET-MAD-S 1.6.0 and another learned potential, from 240 starts and by brief heating. DFT relaxed 10 of the lowest. The bound state is the lowest that stayed whole, of those and of the reactions' own starts, and a lower one may exist.", "search_for_reactions": "The sorts of reaction were chosen by rule, from the molecule's groups and the face's sites. Each was searched with the potential PET-MAD (PET-MAD-S 1.6, learned from r²SCAN without spin), with D3(BJ) added, from many docked starts at a few sites of each kind and from the lowest poses, by climbing from half-made bonds and by driving them. DFT followed the likeliest paths of the likeliest sorts, going by their tops and by how firmly their products are held. A product is its own path's, and a lower one may lie at another site. No barrier was searched for between the gas, the bound state and a path's own start. A lower path, or another reaction altogether, may exist.", "states": "All of these are r²SCAN+rVV10's, unless a key names another method. An atom's number is its place in the cell, and a bonded neighbour is any atom within about 1.3 times the sum of the covalent radii, which at a saddle can be a mere contact. Energies count from the surface before the step, with any arriving gas far away. The dipole is the whole cell's, and is positive where its positive end is on top. Positions are those of the molecule and the atoms that hold it, with the vacuum along +z."}, "known_errors": ["This method's transition states missed our check against measurements: r²SCAN+rVV10 put 18 of 19, mostly of small molecules on silicon and metals, lower against the gas than experiments do, and was off by 0.38 eV on average (76% of their mean size, or 3.7 decades in a rate at 250 °C), and rev-vdW-DF2 by 0.30 eV (59%). A second check judged r²SCAN+rVV10's mean errors by pass marks that we fixed beforehand. Its measurements are mostly of small molecules, and its desorptions mostly of weakly bound ones, near 200 K. The 55 free-energy barriers to desorption from metals were 22% off, mostly too high, which passes, but is no better than guessing one value for all (rev-vdW-DF2 was 30% off, mostly too low, and misses). Without Au and Ag r²SCAN+rVV10's error is 32%, which would miss. The 31 on bare oxides and graphite were 18% off, which passes (rev-vdW-DF2 was 29% off, and misses). The 20 prefactors of desorption were 1.5 decades off, mostly too high, which only just passes, but is no better than guessing one value for all. The 16 free-energy barriers to a first reaction on metals were 26% off, mostly too low, which misses (rev-vdW-DF2 was 26% off, mostly too low, and misses). The 14 free-energy barriers to a layer's decomposition on metals were 51% off, mostly too high, which misses, and is no better than guessing one value for all (rev-vdW-DF2 was 50% off, and misses). The worst was four times too high, in a perfect layer that left its fragments no free site, and 3 more layers gave no value. The 10 chances that a precursor reacts at a collision were 4.2 decades off, too high in 8, which misses, and is no better than guessing one value for all (rev-vdW-DF2 was 4.0 decades off, too high in 8, and misses). About half of those references are our estimates from the dose that saturates a face, whereas the calculation is for its best site. The 12 chances that H₂ or CH₄ reacts at a collision with a metal were 1.6 decades off, too high in 12, which passes (rev-vdW-DF2 was 1.0 decades off, too high in 10, and passes). The 43 full layers' densities were 27% off, which misses. On metals the outcome was right for 42 of 43 molecules that react on heating, and 18 of 27 that leave whole, which misses. Another 5 of its slowest cases hadn't ended. No rate was checked for a precursor of Mo, Ru or Hf, on a native oxide, or for any precursor on a layer.", "In r²SCAN+rVV10, 39 bound states moved by 0.02 eV on average (1% of the binding), and by 0.2 eV at most. The tops of 34 fastest reactions moved by 0.11 eV (11% of the barrier): four were lower by 0.1 to 0.5 eV, and three were higher, the worst by 0.8 and 1.2 eV. Once a slower reaction's top fell by 0.5 eV, which made it the fastest. Both searches share their potentials and their rules for sites, so they can miss the same path.", "Outside the rates, energies are electronic ones, extrapolated to no smearing, with no zero-point, thermal or entropy terms and no spin–orbit coupling. They hold for this slab and coverage, and the slab's size wasn't varied for this case.", "The face is one ideal slab, without steps, defects or impurities other than any that its description names, and it carries one such molecule in each cell.", "These are calculated steps on ideal slabs, and no forecast of whether or where a film grows, even where the methods agree. A rule that we built on such steps called 22 of 50 published cases of selective deposition rightly (44%), where always saying “no selectivity” gets 25."], "binding": {"relaxed_poses_above_the_lowest_in_r²SCAN+rVV10_eV": "0.00 (it reacted), 0.03 (it reacted), 0.38 (it reacted), 0.67 (it reacted), 0.75 (it reacted), 2.16 (it reacted), 2.16 (it reacted), 2.52 (it reacted), 2.72 (it reacted), 2.91 (it reacted). These are the relaxations' own energies, before any search for a lower magnetic state."}, "reactions": [{"sort": "scission of its N–O bond", "equation": "Hf(NO₃)₄ → HfN₄O₁₁* + O*, in which further bonds part too", "reacting_bonds": {"where_the_path's_search_began": "with the molecule's N brought to a Ru atom bonded to nine Ru, and its O to a Ru atom bonded to nine Ru", "bonds_to_break": ["N67–O66"], "pairs_that_the_search_drew_together": ["N67–Ru51", "O66–Ru56"]}, "outcome": "No barrier was found along this path. DFT followed it downhill to the reacted state. It starts 0.68 eV below the reactants apart, with the gas's nearest atom 3.3 Å from one of the surface's.", "doubts": ["Some of these results are doubtful; see the notes after them."], "values": [{"quantity": "reaction energy with all the products on the surface, from the reactants apart", "eV": {"r²SCAN+rVV10": -7.15, "optB88-vdW": -6.58, "rev-vdW-DF2": -6.37, "RPBE": -3.63}, "agreement": "The slab's 3 methods with dispersion agree on the sign, and span 0.78 eV, or 11% of r²SCAN+rVV10's value. RPBE, without dispersion, has the same sign as r²SCAN+rVV10."}], "states": [{"state": "the path's start", "is": "no minimum, but the point from which DFT's free relaxation began, as the potential's search placed it", "energy_eV": -0.68, "lengths_Å": {"N67–O66": 1.3, "N67–Ru51": 4.36, "O66–Ru56": 3.39}}, {"state": "the path's end", "is": "a minimum", "energy_eV": -7.15, "lengths_Å": {"N67–O66": 3.09, "N67–Ru51": 3.43, "O66–Ru56": 3.34}, "bonded_neighbours_Å": {"Ru51": "O68 1.98, 9 Ru at 2.57 to 2.81", "Ru56": "N67 1.99, 9 Ru at 2.57 to 2.76, Hf65 3.19", "O66": "Hf65 1.90, Ru57 1.97", "N67": "O69 1.31, Ru56 1.99, Ru52 2.02, Ru53 2.02, Hf65 2.81"}, "bader_charges_e": {"Ru51": 0.26, "Ru56": 0.13, "O66": -1.09, "N67": -0.41, "sum over the atoms from the gas": -2.64}, "work_function_eV": 5.96, "dipole_e_Å": -0.46, "other_bonds_since_the_reactants": "Ru51–O68, Ru52–N67, Ru52–O68, Ru53–N67, Ru55–O78, Ru56–Hf65, Ru56–N67, Ru57–Hf65 and 5 more formed, and Hf65–O70, Hf65–N71 and N67–O68 parted"}], "positions_Å": {"the path's end": "Ru51 -1.31 5.39 12.35; Ru52 -2.70 7.81 12.43; Ru53 -1.37 10.18 12.38; Ru55 1.30 5.48 12.36; Ru56 0.02 7.79 12.29; Ru57 1.36 10.14 12.35; Ru60 2.73 7.78 12.30; Ru63 -4.13 5.40 12.36; Ru64 5.38 7.81 12.32; Hf65 1.03 8.46 15.24; O66 1.35 10.09 14.31; N67 -1.25 8.57 13.61; O68 -2.73 6.11 13.54; O69 -1.06 8.51 14.90; O70 3.97 6.90 16.11; N71 4.12 7.43 15.05; O72 5.22 7.49 14.44; O73 3.07 7.99 14.43; O74 2.29 8.92 16.95; N75 1.32 9.41 17.67; O76 1.47 9.86 18.75; O77 0.19 9.35 17.05; O78 1.08 6.26 14.49; N79 0.63 5.66 15.60; O80 0.39 4.49 15.62; O81 0.49 6.47 16.54"}, "notes_on_the_results": {"doubts": ["By the path's end, Ru51–O68, Ru52–N67, Ru52–O68, Ru53–N67, Ru56–N67 and Ru63–O68 formed, and N67–O68 parted too. The energies include that."]}}], "other_sorts_that_were_searched": [{"sort": "scission of its Hf–NO₃ bond", "equation": "Hf(NO₃)₄ → Hf(NO₃)₃* + NO₃*", "outcome": "The potential ranked it behind those above, so DFT didn't follow it."}], "rates": {"about": "Rates are by transition-state theory, from each named method's energies on r²SCAN+rVV10's structures, with a value for each temperature. The spread is the range of the methods' logarithms. rev-vdW-DF2 and optB88-vdW are close kin, so their agreement shows little. Gases are ideal, with their translation, rigid rotation, symmetry number and spin. Calculated vibrations are r²SCAN+rVV10's harmonic ones, of the whole molecule and of the surface's light atoms that it engages. A small imaginary one counts as real, and any under 50 cm⁻¹ is raised to that. Every site is taken to cover 0.2 nm², to match the calculated one, to ignore its neighbours and to trap each molecule that strikes it while it's empty. Desorption follows from that by detailed balance. “At once” marks a constant over kT/h, about 10¹³ s⁻¹, where this theory fails and no spread is given. A reaction's rate is how fast an unreacted site is converted for good, if that were its only reaction. A product can fall back until its by-product leaves, or until a further step uses it up, which is assumed to take a second. Only the time that a site spends unreacted is counted, so a rate can exceed that step's. The rate includes the wait for a molecule, so it can't exceed the collisions, and methods that all reach that limit may still differ on the barrier. Tunnelling, other conformers and a weakly bound molecule's free gliding are left out, so the spread isn't the whole error. These are single steps on an ideal face, and not rates of growth.", "celsius": [150, 250, 350, 450], "gas_pressure_Pa": 10, "log10_collisions_with_a_site_per_second": [4.1, 4.0, 4.0, 4.0], "reactions": [{"equation": "Hf(NO₃)₄ → HfN₄O₁₁* + O*, in which further bonds part too", "note": "No barrier was found on the path to its product, so its rate is an upper limit.", "vibrations": "calculated", "log10_chance_that_a_colliding_molecule_reacts_before_it_leaves": {"r²SCAN+rVV10": [0.0, 0.0, 0.0, 0.0], "rev-vdW-DF2": [0.0, 0.0, 0.0, 0.0], "optB88-vdW": [0.0, 0.0, 0.0, 0.0], "spread": [0.0, 0.0, 0.0, 0.0]}, "log10_rate_per_site_per_second": {"r²SCAN+rVV10": [4.1, 4.0, 4.0, 4.0], "rev-vdW-DF2": [4.1, 4.0, 4.0, 4.0], "optB88-vdW": [4.1, 4.0, 4.0, 4.0], "spread": [0.0, 0.0, 0.0, 0.0]}}]}, "notes_on_the_results": {"doubts": ["No bound state of the whole molecule was found, as the poses that DFT relaxed reacted."]}, "run_times": ["placing of the adsorbate's starts, by geometry alone: 5 s on 4 vCPUs (AMD EPYC).", "relaxations with a learned potential, and not DFT, 2 runs (81 atoms): 4 to 53 s each on one shared H100.", "anneals by molecular dynamics, and relaxations with a learned potential, and not DFT, 2 runs (81 atoms): 35 to 38 s each on one shared H100.", "search for poses with the learned potential PET-MAD-S 1.6.0 and D3 (81 atoms): 1,442 s on 16 vCPUs (AMD EPYC).", "r²SCAN+rVV10 relaxation, with the learned potential PET-MAD choosing the steps, 12 runs (64 to 81 atoms): 103 to 1,921 s each on 16 vCPUs (AMD EPYC, Intel Xeon).", "r²SCAN+rVV10 single point, with a search for lower electronic states, 4 runs (64 to 81 atoms): 670 to 843 s each on 16 vCPUs (AMD EPYC).", "r²SCAN+rVV10 relaxation of a molecule in the DFT code, with the learned potential PET-MAD choosing the steps (17 atoms): 43 s on 16 vCPUs (AMD EPYC).", "r²SCAN+rVV10 single point of a molecule in the DFT code, with a search for lower electronic states (17 atoms): 58 s on 16 vCPUs (AMD EPYC).", "search for the step's paths with the learned potential PET-MAD and D3(BJ), 2 runs (81 atoms): 4,407 to 8,561 s each on 16 vCPUs (AMD EPYC).", "r²SCAN+rVV10 search for saddles and their ends in the DFT code, with the learned potential PET-MAD choosing the steps (81 atoms): 1,903 s on 32 vCPUs (Intel Xeon).", "rev-vdW-DF2 single point of a molecule in the DFT code, with a search for lower electronic states (17 atoms): 25 s on 16 vCPUs (AMD EPYC).", "optB88-vdW single point of a molecule in the DFT code, with a search for lower electronic states (17 atoms): 22 s on 16 vCPUs (AMD EPYC).", "RPBE single point of a molecule in the DFT code, with a search for lower electronic states (17 atoms): 14 s on 16 vCPUs (AMD EPYC).", "rev-vdW-DF2 single point, with a search for lower electronic states, 2 runs (64 to 81 atoms): 224 to 449 s each on 16 vCPUs (AMD EPYC).", "optB88-vdW single point, with a search for lower electronic states, 2 runs (64 to 81 atoms): 247 to 331 s each on 16 vCPUs (AMD EPYC).", "RPBE single point, with a search for lower electronic states, 2 runs (64 to 81 atoms): 226 to 522 s each on 16 vCPUs (AMD EPYC, Intel Xeon).", "r²SCAN+rVV10 force constants by finite differences in the DFT code, 5 runs (17 to 81 atoms): 1,408 to 3,298 s each on 16 vCPUs (AMD EPYC, Intel Xeon)."]}